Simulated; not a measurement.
{"formula": "Mn2Rh4GaAl", "space_group": "P4/mmm", "property": "Bader charges", "method": {"name": "r²SCAN, with Bader's analysis of the density", "program": "our DFT code", "known_error": "In our tests on over 100 crystals, our DFT code's and VASP's mean charges of an element differed by 0.01 e in the median, and by about 0.3 e at most, in perchlorates, where our DFT code's match a calculation with all the electrons."}, "notes": ["A Bader charge is not an oxidation state: in a salt it's usually smaller, and in an alloy it also counts how the atoms share the space.", "Our own script averages the atoms' charges, and gives any maximum of the density on a bond between two like atoms of a non-metal or metalloid to those atoms.", "Electrons between the atoms, as in an electride, count as an atom's unless the density has a maximum there.", "The remaining notes are on the crystal's structure and ground state.", "r²SCAN can give a metal moments that are too large, or that the real one lacks, and can choose the wrong order."], "caution": "The crystal's structure or ground state is in some doubt; see the notes after the results.", "values": {"mean_charges_e": {"Mn": 0.87, "Rh": -1.05, "Ga": 0.53, "Al": 1.94}, "mean_basin_volumes_Å3": {"Mn": 9.9, "Rh": 18.0, "Ga": 11.4, "Al": 5.7}}, "structure": {"cell": {"a": 4.255, "c": 6.022}, "sites": [["Mn", "1a", 0, 0, 0], ["Mn", "1d", 0.5, 0.5, 0.5], ["Rh", "4i", 0, 0.5, 0.2488], ["Ga", "1b", 0, 0, 0.5], ["Al", "1c", 0.5, 0.5, 0]], "relaxed_in": "r²SCAN", "starting_structure": "a calculated one from the Open Quantum Materials Database"}, "ground_state": {"method": "r²SCAN", "program": "our DFT code", "energy_above_hull_meV_per_atom": 0, "magnetic_order": "antiferromagnetic"}, "notes_on_the_results": {"notes": ["The remaining notes are on the crystal's structure and ground state.", "In its magnetic order, a distortion strains the crystal by up to 0.2%, which is averaged out in the structure that is given."]}, "run_times": {"this_property": ["Our DFT code, r²SCAN single point with Bader charges (16 atoms, 384 k-points, spin-polarised): 43 s on 16 vCPUs (AMD EPYC)."]}}